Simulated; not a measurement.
{"series": "Ions by the loss of all but CF2CN from the nitriles XCN, in the gas", "what_changes": "the group X", "about": "These values are gathered from the members' own records, and the series may have further members that aren't given here. A pair of members is compared in the methods that have both. The methods disagree on it if two put it in opposite orders, each by more than any stated margin, and it's otherwise too close to tell if one is within that margin. Signs are counted likewise. A percentage is null where the mean size is within the margin. Agreement between methods doesn't show that they're right.", "quantities": [{"quantity": "the threshold at 0 K of dissociative attachment, with the electron on what is lost, in eV", "methods_and_checks": ["A threshold is the least energy that an electron has to bring for the parts at rest, with no barrier or resonance calculated, and a negative one means that the step gives out energy. Single points in PySCF, in a triple-zeta basis with diffuse functions (quadruple zeta for CCSD(T)), on ωB97X-D3(BJ) structures, with a shared spin–orbit shift and, unless the value is vertical, zero-point energy. A member may never have been made. Each ion has the lowest form that any start reached. Other isomers weren't searched for, and may lie lower. Thresholds of attachment aren't checked against measurements."], "members": [{"member": "e⁻ + CHF2CN → CF2CN + H⁻", "ωB97M-V": 3.3, "PBE0-D3(BJ)": 3.24, "r²SCAN-D4": 3.07, "B2GP-PLYP-D3(BJ)": 3.55, "CCSD(T)": 3.44}, {"member": "e⁻ + CF3CN → CF2CN + F⁻", "ωB97M-V": 1.68, "PBE0-D3(BJ)": 1.57, "r²SCAN-D4": 1.49, "B2GP-PLYP-D3(BJ)": 1.61, "CCSD(T)": 1.73}, {"member": "e⁻ + C2F5CN → CF2CN + CF3⁻", "ωB97M-V": 1.9, "PBE0-D3(BJ)": 1.89, "r²SCAN-D4": 1.76, "B2GP-PLYP-D3(BJ)": 1.98, "CCSD(T)": 2.05}], "agreement": {"margin": 0.05, "all methods": {"on_each_member's_sign": {"agree": 3, "disagree": 0}, "on_each_pair's_order": {"agree": 3, "disagree": 0}}, "PBE0-D3(BJ) against ωB97M-V": {"on_each_member's_sign": {"agree": 3, "disagree": 0}, "on_each_pair's_order": {"agree": 3, "disagree": 0}, "mean_difference": -0.06, "mean_absolute_difference_as_percent_of_the_mean_size": 2.6, "mean_absolute_difference_in_changes_between_members_as_percent_of_their_mean_size": 6.2}, "r²SCAN-D4 against ωB97M-V": {"on_each_member's_sign": {"agree": 3, "disagree": 0}, "on_each_pair's_order": {"agree": 3, "disagree": 0}, "mean_difference": -0.187, "mean_absolute_difference_as_percent_of_the_mean_size": 8.1, "mean_absolute_difference_in_changes_between_members_as_percent_of_their_mean_size": 5.6}, "B2GP-PLYP-D3(BJ) against ωB97M-V": {"on_each_member's_sign": {"agree": 3, "disagree": 0}, "on_each_pair's_order": {"agree": 3, "disagree": 0}, "mean_difference": 0.0867, "mean_absolute_difference_as_percent_of_the_mean_size": 5.8, "mean_absolute_difference_in_changes_between_members_as_percent_of_their_mean_size": 19.8}, "CCSD(T) against ωB97M-V": {"on_each_member's_sign": {"agree": 3, "disagree": 0}, "on_each_pair's_order": {"agree": 3, "disagree": 0}, "mean_difference": 0.113, "mean_absolute_difference_as_percent_of_the_mean_size": 4.9, "mean_absolute_difference_in_changes_between_members_as_percent_of_their_mean_size": 6.2}}}, {"quantity": "the threshold at 0 K of dissociative ionisation, in eV", "methods_and_checks": ["A threshold is the least energy that an electron has to bring for the parts at rest, with no barrier or resonance calculated, and a negative one means that the step gives out energy. Single points in PySCF, in a triple-zeta basis with diffuse functions (quadruple zeta for CCSD(T)), on ωB97X-D3(BJ) structures, with a shared spin–orbit shift and, unless the value is vertical, zero-point energy. A member may never have been made. Each ion has the lowest form that any start reached. Other isomers weren't searched for, and may lie lower. The check that follows covers only the members that are marked as within it. On 16 measured thresholds of dissociative ionisation (of halomethanes, three hydrides and three carbonyls), ωB97M-V is off by a mean of 0.25 eV (2.1%), which passes the limit of 3% that was set beforehand, as do its trends."], "members": [{"member": "e⁻ + CHF2CN → CF2CN⁺ + H + 2 e⁻", "note": "It's within the check.", "ωB97M-V": 13.5, "PBE0-D3(BJ)": 13.43, "r²SCAN-D4": 13.34, "B2GP-PLYP-D3(BJ)": 13.49, "CCSD(T)": 13.62}, {"member": "e⁻ + CF3CN → CF2CN⁺ + F + 2 e⁻", "note": "It's within the check.", "ωB97M-V": 14.46, "PBE0-D3(BJ)": 14.39, "r²SCAN-D4": 14.37, "B2GP-PLYP-D3(BJ)": 14.4, "CCSD(T)": 14.54}, {"member": "e⁻ + C2F5CN → CF2CN⁺ + CF3 + 2 e⁻", "note": "It's within the check.", "ωB97M-V": 13.18, "PBE0-D3(BJ)": 13.0, "r²SCAN-D4": 12.85, "B2GP-PLYP-D3(BJ)": 13.07, "CCSD(T)": 13.28}], "agreement": {"margin": 0.05, "all methods": {"on_each_member's_sign": {"agree": 3, "disagree": 0}, "on_each_pair's_order": {"agree": 3, "disagree": 0}}, "PBE0-D3(BJ) against ωB97M-V": {"on_each_member's_sign": {"agree": 3, "disagree": 0}, "on_each_pair's_order": {"agree": 3, "disagree": 0}, "mean_difference": -0.107, "mean_absolute_difference_as_percent_of_the_mean_size": 0.8, "mean_absolute_difference_in_changes_between_members_as_percent_of_their_mean_size": 8.6}, "r²SCAN-D4 against ωB97M-V": {"on_each_member's_sign": {"agree": 3, "disagree": 0}, "on_each_pair's_order": {"agree": 3, "disagree": 0}, "mean_difference": -0.193, "mean_absolute_difference_as_percent_of_the_mean_size": 1.4, "mean_absolute_difference_in_changes_between_members_as_percent_of_their_mean_size": 18.7}, "B2GP-PLYP-D3(BJ) against ωB97M-V": {"on_each_member's_sign": {"agree": 3, "disagree": 0}, "on_each_pair's_order": {"agree": 3, "disagree": 0}, "mean_difference": -0.06, "mean_absolute_difference_as_percent_of_the_mean_size": 0.4, "mean_absolute_difference_in_changes_between_members_as_percent_of_their_mean_size": 7.8}, "CCSD(T) against ωB97M-V": {"on_each_member's_sign": {"agree": 3, "disagree": 0}, "on_each_pair's_order": {"agree": 3, "disagree": 0}, "mean_difference": 0.1, "mean_absolute_difference_as_percent_of_the_mean_size": 0.7, "mean_absolute_difference_in_changes_between_members_as_percent_of_their_mean_size": 3.1}}}, {"quantity": "the threshold at 0 K of dissociative attachment, with the electron on what remains, in eV", "methods_and_checks": ["A threshold is the least energy that an electron has to bring for the parts at rest, with no barrier or resonance calculated, and a negative one means that the step gives out energy. Single points in PySCF, in a triple-zeta basis with diffuse functions (quadruple zeta for CCSD(T)), on ωB97X-D3(BJ) structures, with a shared spin–orbit shift and, unless the value is vertical, zero-point energy. A member may never have been made. Each ion has the lowest form that any start reached. Other isomers weren't searched for, and may lie lower. Thresholds of attachment aren't checked against measurements."], "members": [{"member": "e⁻ + CHF2CN → CF2CN⁻ + H", "ωB97M-V": 2.08, "PBE0-D3(BJ)": 2.09, "r²SCAN-D4": 2.03, "B2GP-PLYP-D3(BJ)": 2.12, "CCSD(T)": 2.16}, {"member": "e⁻ + CF3CN → CF2CN⁻ + F", "ωB97M-V": 3.03, "PBE0-D3(BJ)": 3.06, "r²SCAN-D4": 3.06, "B2GP-PLYP-D3(BJ)": 3.03, "CCSD(T)": 3.08}, {"member": "e⁻ + C2F5CN → CF2CN⁻ + CF3", "ωB97M-V": 1.75, "PBE0-D3(BJ)": 1.66, "r²SCAN-D4": 1.54, "B2GP-PLYP-D3(BJ)": 1.7, "CCSD(T)": 1.82}], "agreement": {"margin": 0.05, "all methods": {"on_each_member's_sign": {"agree": 3, "disagree": 0}, "on_each_pair's_order": {"agree": 3, "disagree": 0}}, "PBE0-D3(BJ) against ωB97M-V": {"on_each_member's_sign": {"agree": 3, "disagree": 0}, "on_each_pair's_order": {"agree": 3, "disagree": 0}, "mean_difference": -0.0167, "mean_absolute_difference_as_percent_of_the_mean_size": 1.9, "mean_absolute_difference_in_changes_between_members_as_percent_of_their_mean_size": 9.4}, "r²SCAN-D4 against ωB97M-V": {"on_each_member's_sign": {"agree": 3, "disagree": 0}, "on_each_pair's_order": {"agree": 3, "disagree": 0}, "mean_difference": -0.0767, "mean_absolute_difference_as_percent_of_the_mean_size": 4.2, "mean_absolute_difference_in_changes_between_members_as_percent_of_their_mean_size": 18.8}, "B2GP-PLYP-D3(BJ) against ωB97M-V": {"on_each_member's_sign": {"agree": 3, "disagree": 0}, "on_each_pair's_order": {"agree": 3, "disagree": 0}, "mean_difference": -0.00333, "mean_absolute_difference_as_percent_of_the_mean_size": 1.3, "mean_absolute_difference_in_changes_between_members_as_percent_of_their_mean_size": 7.0}, "CCSD(T) against ωB97M-V": {"on_each_member's_sign": {"agree": 3, "disagree": 0}, "on_each_pair's_order": {"agree": 3, "disagree": 0}, "mean_difference": 0.0667, "mean_absolute_difference_as_percent_of_the_mean_size": 2.9, "mean_absolute_difference_in_changes_between_members_as_percent_of_their_mean_size": 2.3}}}]}